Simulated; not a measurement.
{"formula": "Y2CoIrGa", "space_group": "Imm2", "property": "magnetic moments under pressure", "method": {"name": "r²SCAN, from cells of slightly less and more volume with the shape and atoms relaxed, at 0 K", "program": "dft", "known_error": "In our tests of r²SCAN on three strongly magnetic metals, the net moment's fall with pressure was within 12% of the measured one in two of them, but three times too small in YFe₂, and in 29 crystals whose d ln m/d ln V was 1 or more, another meta-GGA found no magnetic order in half, and typically differed by a factor of two in the rest."}, "notes": ["The values leave out spin–orbit coupling.", "The remaining notes are on the crystal's structure and ground state.", "r²SCAN puts the magnetic metals Cr, Fe and Co too low in energy beside many of their compounds, so one that has been made can seem unstable, most of all where that element is among its competing phases.", "r²SCAN can give a metal moments that are too large, or that the real one lacks, and can choose the wrong order."], "values": {"log_moment_slope_with_log_volume": 2.21, "hydrostatic_bulk_modulus_GPa": 110}, "structure": {"cell": {"a": 4.199, "b": 8.406, "c": 5.49}, "sites": [["Y", "4d", 0, 0.2944, 0], ["Co", "2a", 0, 0, 0.2634], ["Ir", "2a", 0, 0, 0.7071], ["Ga", "2b", 0, 0.5, 0.5075]], "relaxed_in": "r²SCAN", "starting_structure": "a calculated one from the Open Quantum Materials Database"}, "ground_state": {"method": "r²SCAN", "program": "dft", "energy_above_hull_meV_per_atom": 51, "magnetic_order": "ferromagnetic"}, "notes_on_the_results": {"notes": ["With 2% less and more volume (steps of 0.02 in ln V), and the shape and atoms relaxed, in the same magnetic order, the pressure changes by +2.29 and −2.10 GPa, which is a bulk modulus of 110 GPa. Each 1% of volume changes a by 0.29%, b by 0.41% and c by 0.30%.", "The integral of the spin density's size, which is 0.40 μB per atom, changes by −4.44% when squeezed and by +4.39% when stretched, so d ln m/d ln V is 2.21. The net moment changes by −0.020 and +0.016 μB per formula unit."]}, "run_times": {"this_property": ["r²SCAN relaxation in a fixed cell, 6 runs (5 atoms, 864 k-points, spin-polarised): from 16 s to 51 s (both of those: 3 steps) on 16 vCPUs, summing to 2.8 min."]}}